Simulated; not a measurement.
{"formula": "CdS", "space_group": "P6_3mc", "property": "a dopant's or impurity's charge states, levels and formation energy", "of": {"defect": "interstitial Ti"}, "series": ["Guests between the atoms in CdS (P6_3mc)", "Ti between the atoms in different crystals"], "results": {"r²SCAN+rVV10": {"method": {"name": "r²SCAN+rVV10 supercell at one k-point, searched from several starting structures in PBEsol, with more supplied afterwards, corrected for its size, and set against HSE06's band edges", "program": "VASP 6.6.1 for the supercells and the alignment of the band edges, and our DFT code for the host's permittivities, gap in HSE06 and competing phases, with our own scripts for the search, the relaxations and the size correction", "known_error": "As it's run here, against 10 measured levels of interstitials (all in Si or Ge), this method was 0.08 eV off on average, or 7% of the gap (18% at worst), where guessing mid-gap is 27% off. Any that it didn't find in the gap (2) count as at its edge. That passed our mark. The tests of the method as it's run here weren't blind: the calculation, and our rules for which values count, were refined after results on those cases had been seen, though nothing was fitted to them. Formation energies were checked only for 8 interstitial 3d metals in Si, and were 0.43 eV (16%) from measured ones on average, and mostly too low.", "formation_energies": "They are VASP's, all lowered by 0.09 eV, which is our DFT code's difference from it on single points at a charge of +2, each with its own elements. That is because VASP's PAW files here are lighter."}, "values": {"host_band_gap_in_HSE06_eV": 2.23, "stable_charges": [4, 3, 2, 1, 0], "further_charges_may_be_stable": true, "transition_levels": [{"charges": "+4/+3", "above_valence_band_eV": 0.49, "below_conduction_band_eV": 1.74}, {"charges": "+3/+2", "above_valence_band_eV": 0.75, "below_conduction_band_eV": 1.48}, {"charges": "+2/+1", "above_valence_band_eV": 2.14, "below_conduction_band_eV": 0.09}, {"charges": "+1/0", "above_valence_band_eV": null, "below_conduction_band_eV": null}], "formation_energy_with_fermi_level_at_valence_band_top_eV": {"+4": -2.02, "+3": -1.53, "+2": -0.79, "+1": 1.35, "0": null}, "formation_energy_with_fermi_level_in_mid_gap_eV": 1.44, "growth_for_these_energies": {"favours_the_defect": "most", "chemical_potentials_from_elements_at_0_K_eV": {"Ti": -1.84}, "in_equilibrium_with": ["elemental Cd", "solid TiS from the Materials Project"]}, "unpaired_electrons": {"+4": 0, "+3": 1, "+2": 2, "+1": 3}}, "bader_charges": {"method": "Bader's partition of r²SCAN+rVV10's density in our DFT code, on VASP's structures and spins, in units of e. They are usually much smaller than formal charges.", "by_the_cell's_charge": {"+4": {"guest": 1.87, "nearest_neighbours": [{"element": "S", "count": 4, "mean_charge": -0.95, "in_the_perfect_crystal": -0.94}]}, "+3": {"guest": 1.7, "nearest_neighbours": [{"element": "S", "count": 5, "mean_charge": -0.99, "in_the_perfect_crystal": -0.94}]}, "+2": {"guest": 1.42, "nearest_neighbours": [{"element": "Cd", "count": 3, "mean_charge": 0.92, "in_the_perfect_crystal": 0.94}, {"element": "S", "count": 6, "mean_charge": -1.01, "in_the_perfect_crystal": -0.94}]}, "+1": {"guest": 1.27, "nearest_neighbours": [{"element": "Cd", "count": 3, "mean_charge": 0.87, "in_the_perfect_crystal": 0.94}, {"element": "S", "count": 6, "mean_charge": -1.02, "in_the_perfect_crystal": -0.94}]}}}, "second_code": {"method": "Our DFT code repeated the stable states in r²SCAN+rVV10 as single points on VASP's structures and spins, with its own PAW files and its own energies of the elements. It then searched each for a lower electronic state, with the spin free and the atoms held. The structures, the band edges, any change in a larger supercell and any hydrogen-like estimate are taken from the first calculation, so those aren't checked.", "levels_above_valence_band": {"(+4/+3)": {"VASP_eV": 0.49, "dft_eV": 0.49, "difference_as_percent_of_the_gap": 0.3}, "(+3/+2)": {"VASP_eV": 0.75, "dft_eV": 0.77, "difference_as_percent_of_the_gap": 1.2}, "(+2/+1)": {"VASP_eV": 2.14, "dft_eV": 2.16, "difference_as_percent_of_the_gap": 1.0}}, "formation_energy_from_the_elements_in_mid_gap": {"VASP_eV": -0.32, "dft_eV": -0.4, "difference_as_percent": -28.3}, "search_by_charge": {"+4": "It found no state more than 0.05 eV lower.", "+3": "It found no state more than 0.05 eV lower.", "+2": "It found no state more than 0.05 eV lower.", "+1": "It found no state more than 0.05 eV lower."}}, "g0w0": {"method": "Our DFT code ran G₀W₀ from r²SCAN, without spin–orbit coupling, on the host's own cell, with a k-mesh of 4×4×3, and on the defect's closed shells, with the supercell's 48 sites and one k-point. A closed shell's quasiparticle gives the level with the atoms held, and our own code corrects that for the cell's size, taking its charge as a point. VASP's energy of the relaxation that follows is added where an electron leaves, and subtracted where one arrives. A level that takes several electrons at once is the mean of its steps. These levels weren't converged in the cell's size or checked against measurements, and a d or f level can depend strongly on the functional from which G₀W₀ starts.", "host's_gap_eV": 2.5, "levels": {"(+4/+3)": {"r²SCAN+rVV10's_level_as_percent_of_HSE06's_gap": 22, "G₀W₀'s_level_above_its_valence_band_eV": 0.68, "as_percent_of_its_gap": 27, "steps": [{"from_charge": 4, "to_charge": 3, "G₀W₀'s_level_with_the_atoms_held_eV": 0.98, "r²SCAN+rVV10's_relaxation_energy_eV": 0.3, "doubt": "The guest has a host atom's site at a charge of +4 but not at +3, so this relaxation energy includes that rearrangement."}]}}}}, "HSE06": {"method": {"name": "HSE06 supercell at one k-point, with the atoms relaxed from where r²SCAN+rVV10 left them after a search in PBEsol, and from the structures that were supplied afterwards, and corrected for its size", "program": "Our DFT code, after the semilocal runs in VASP 6.6.1, with our own scripts for the search, the relaxations and the size correction", "known_error": "As it's run here, against 9 measured levels of interstitials (all in Si or Ge), this method was 0.13 eV off on average, or 12% of the gap (28% at worst), where guessing mid-gap is 26% off. Any that it didn't find in the gap (2) count as at its edge. That missed our pass mark, since it lacked over a fifth of the levels. It gave no value for 1 more. The tests of the method as it's run here weren't blind: the calculation, and our rules for which values count, were refined after results on those cases had been seen, though nothing was fitted to them."}, "values": {"host_band_gap_eV": 2.23, "stable_charges": null, "transition_levels": [{"charges": "+4/+3", "above_valence_band_eV": 0.1, "below_conduction_band_eV": 2.13}, {"charges": "+3/+2", "above_valence_band_eV": 0.69, "below_conduction_band_eV": 1.54}, {"charges": "+2/+1", "above_valence_band_eV": null, "below_conduction_band_eV": null}, {"charges": "+1/0", "above_valence_band_eV": null, "below_conduction_band_eV": null}]}}, "DD-RSH-CAM": {"method": {"name": "DD-RSH-CAM supercell at one k-point, with the atoms relaxed from where r²SCAN+rVV10 left them after a search in PBEsol, and from the structures that were supplied afterwards, and corrected for its size", "program": "Our DFT code, after the semilocal runs in VASP 6.6.1, with our own scripts for the search, the relaxations and the size correction", "known_error": "As it's run here, against 9 measured levels of interstitials (all in Si or Ge), this method was 0.23 eV off on average, or 20% of the gap (54% at worst), and mostly too high, where guessing mid-gap is 26% off. Any that it didn't find in the gap (2) count as at its edge. That missed our pass mark, since it lacked over a fifth of the levels. It gave no value for 1 more. The tests of the method as it's run here weren't blind: the calculation, and our rules for which values count, were refined after results on those cases had been seen, though nothing was fitted to them."}, "values": {"host_band_gap_eV": 2.81, "stable_charges": null, "transition_levels": [{"charges": "+4/+3", "above_valence_band_eV": 0.12, "below_conduction_band_eV": 2.69}, {"charges": "+3/+2", "above_valence_band_eV": 0.93, "below_conduction_band_eV": 1.88}, {"charges": "+2/+1", "above_valence_band_eV": null, "below_conduction_band_eV": null}, {"charges": "+1/0", "above_valence_band_eV": null, "below_conduction_band_eV": null}], "capture_of_a_carrier": {"charge_before": 3, "captures": "electron", "zero_phonon_line_eV": 1.88, "relaxation_energy_eV": 0.47, "mean_phonon_energy_meV": 32, "huang_rhys_factor": 14.6, "classical_barrier_to_nonradiative_capture_eV": 1.05, "emission_peak_if_radiative_eV": 1.41, "emission_width_at_300_K_eV": 0.39}}}}, "formation_energy_from_the_elements_in_mid_gap": {"about": "The guest comes from its element at 0 K, and any atom that it replaces returns to its own, so no compound limits their chemical potentials. The Fermi level is in the middle of HSE06's gap, and each method has its own lowest charge there. The elements have r²SCAN's structures and magnetic orders in each method, but for weak moments and moves worth under 0.05 eV, and any change that r²SCAN found in a larger supercell is added in each. Unless it's noted otherwise, the r²SCAN and rev-vdW-DF2 values are VASP's, shifted by our DFT code's difference from it on single points in r²SCAN. The HSE06 value comes from the same code and supercells as its levels, with no dispersion forces. The rev-vdW-DF2 value comes from single points in VASP on r²SCAN's structures and spins, at each charge within 0.5 eV of the lowest in r²SCAN. HSE06's and rev-vdW-DF2's formation energies haven't been checked against measurements.", "r²SCAN+rVV10": {"program": "VASP, shifted towards our DFT code", "charge": 2, "energy_eV": -0.4}, "HSE06": {"no_value": "It isn't settled in this method."}, "rev-vdW-DF2": {"program": "VASP, shifted towards our DFT code", "charge": 2, "energy_eV": 0.14}, "agreement": {"on_the_sign": "they disagree", "spread_eV": 0.54, "spread_as_percent_of_the_mean_size": 200}}, "explaining_quantities": {"about": "These are for the first supercell, and the charges that came out stable, except those whose energy is only an estimate. Each functional relaxes from the last one's structure, and stops once it's predicted to gain under 8 meV more (16 in r²SCAN, after its first step), so distances may be a few hundredths of an Å off its own minimum, or still the last one's. One k-point can split bonds that should be equal, by as much as 6% for a soft centre in a narrow gap, and so a splitting of that size doesn't show a real distortion. A guest's move off its site may be false too. Orbitals are Kohn–Sham ones at the supercell's one k-point, which misses the band edges, and count from that functional's own valence-band top with no correction for the cell's charge, so they aren't transition levels. The nearest atoms needn't all be bonded.", "host_band_edges_on_r²SCAN+rVV10's_structure_with_the_mean_potentials_aligned": {"r²SCAN+rVV10": {"valence_band_top_eV": 0.0, "conduction_band_bottom_eV": 1.6}, "HSE06": {"valence_band_top_eV": -0.38, "conduction_band_bottom_eV": 1.85}}, "host_static_permittivity_in_r²SCAN_principal_values": [8.5, 8.5, 9.1], "r²SCAN+rVV10": {"moments_and_shares": "within VASP's atomic spheres", "by_charge": {"+4": {"no_atom_moved_in_this_functional": true, "nearest_atoms_Å": {"S": [2.29, 2.29, 2.32, 2.33]}, "largest_move_of_a_host_atom_Å": 3.34, "the_cell's_moment_μB": 0, "highest_filled_orbital": {"eV": -0.35, "percent_on_the_guest": 1}, "lowest_empty_orbital": {"eV": 1.37, "percent_on_the_guest": 85}}, "+3": {"nearest_atoms_Å": {"S": [2.39, 2.57, 2.58, 2.72, 2.73, 2.97]}, "largest_move_of_a_host_atom_Å": 0.57, "the_cell's_moment_μB": 1, "moment_on_the_guest_μB": 0.93, "highest_filled_orbital": {"eV": 0.44, "percent_on_the_guest": 86}, "lowest_empty_orbital": {"eV": 1.32, "percent_on_the_guest": 88}}, "+2": {"nearest_atoms_Å": {"S": [2.69, 2.7, 2.7, 2.72, 2.72, 2.75], "Cd": [2.97, 2.98, 3.02]}, "largest_move_of_a_host_atom_Å": 0.49, "the_cell's_moment_μB": 2, "moment_on_the_guest_μB": 1.61, "highest_filled_orbital": {"eV": 1.33, "percent_on_the_guest": 89}, "lowest_empty_orbital": {"eV": 2.31, "percent_on_the_guest": 65}}, "+1": {"nearest_atoms_Å": {"S": [2.73, 2.73, 2.74, 2.74, 2.75, 2.77], "Cd": [2.93, 2.93, 2.95]}, "largest_move_of_a_host_atom_Å": 0.42, "the_cell's_moment_μB": 3, "moment_on_the_guest_μB": 1.85, "highest_filled_orbital": {"eV": 2.21, "percent_on_the_guest": 53}, "lowest_empty_orbital": {"eV": 2.39, "percent_on_the_guest": 2}}}}, "HSE06": {"moments_and_shares": "Hirshfeld's and Voronoi's, in our DFT code", "by_charge": {"+4": {"is_settled": false, "nearest_atoms_Å": {"S": [2.27, 2.27, 2.3, 2.31]}, "largest_move_of_a_host_atom_Å": 3.35, "the_cell's_moment_μB": 0, "highest_filled_orbital": {"eV": -0.36, "percent_on_the_guest": 1}, "lowest_empty_orbital": {"eV": 2.25, "percent_on_the_guest": 67}}, "+3": {"is_settled": false, "nearest_atoms_Å": {"S": [2.38, 2.56, 2.58, 2.71, 2.72, 2.93]}, "largest_move_of_a_host_atom_Å": 0.56, "the_cell's_moment_μB": 1, "moment_on_the_guest_μB": 0.94, "highest_filled_orbital": {"eV": -0.23, "percent_on_the_guest": 32}, "lowest_empty_orbital": {"eV": 2.38, "percent_on_the_guest": 73}}, "+2": {"is_settled": false, "nearest_atoms_Å": {"S": [2.69, 2.71, 2.71, 2.72, 2.72, 2.76], "Cd": [2.96, 2.96, 3.0]}, "largest_move_of_a_host_atom_Å": 0.47, "the_cell's_moment_μB": 2, "moment_on_the_guest_μB": 1.69, "highest_filled_orbital": {"eV": 0.91, "percent_on_the_guest": 75}, "lowest_empty_orbital": {"eV": 3.0, "percent_on_the_guest": 2}}}}, "DD-RSH-CAM": {"moments_and_shares": "Hirshfeld's and Voronoi's, in our DFT code", "by_charge": {"+4": {"is_settled": false, "nearest_atoms_Å": {"S": [2.27, 2.27, 2.3, 2.3]}, "largest_move_of_a_host_atom_Å": 3.36, "the_cell's_moment_μB": 0, "highest_filled_orbital": {"eV": -0.36, "percent_on_the_guest": 0}, "lowest_empty_orbital": {"eV": 3.1, "percent_on_the_guest": 61}}, "+3": {"is_settled": false, "nearest_atoms_Å": {"S": [2.48, 2.59, 2.6, 2.68, 2.68, 2.69], "Cd": [3.06, 3.09, 3.09]}, "largest_move_of_a_host_atom_Å": 0.56, "the_cell's_moment_μB": 1, "moment_on_the_guest_μB": 0.95, "highest_filled_orbital": {"eV": -0.31, "percent_on_the_guest": 1}, "lowest_empty_orbital": {"eV": 3.3, "percent_on_the_guest": 66}}, "+2": {"is_settled": false, "nearest_atoms_Å": {"S": [2.69, 2.71, 2.71, 2.72, 2.73, 2.76], "Cd": [2.98, 2.98, 3.0]}, "largest_move_of_a_host_atom_Å": 0.48, "the_cell's_moment_μB": 2, "moment_on_the_guest_μB": 1.74, "highest_filled_orbital": {"eV": 0.35, "percent_on_the_guest": 71}, "lowest_empty_orbital": {"eV": 3.62, "percent_on_the_guest": 1}}}}}, "structure": {"host": {"relaxed_in": "r²SCAN+rVV10", "relaxed_by": "our DFT code", "cell": {"a": 4.144, "c": 6.736}, "sites": [["Cd", "2b", "1/3", "2/3", 0], ["S", "2b", "1/3", "2/3", 0.3768]], "starting_structure": "a measured one from the Crystallography Open Database"}, "defect_in_r²SCAN+rVV10": {"supercell_vectors_Å": [[8.287, 0.0, -6.736], [-4.144, 7.177, -6.736], [4.144, 7.177, 6.736]], "the_16_nearest_atoms_from_the_guest_by_charge_Å": {"+4": [["S", -0.05, -0.02, 2.29], ["S", -1.88, 1.09, -0.71], ["S", 0.07, -2.18, -0.81], ["S", 1.9, 1.05, -0.83], ["Cd", 2.09, -1.21, -2.32], ["Cd", -2.01, 1.13, -3.35], ["Cd", 2.07, 1.12, 3.34], ["Cd", 0.1, -2.42, 3.33], ["S", 0.11, -0.07, -4.14], ["Cd", -4.16, -0.02, 0.07], ["Cd", -2.13, 1.23, 3.39], ["Cd", -2.08, 3.66, 0.0], ["Cd", 2.04, 3.69, -0.05], ["Cd", -2.14, -3.67, -0.1], ["Cd", 2.18, -3.7, 0.14], ["Cd", 4.32, 0.03, 0.07]], "+3": [["S", 1.78, -1.01, 1.22], ["S", -2.01, -0.99, 1.27], ["S", -0.18, 2.24, 1.27], ["S", 1.73, 1.19, -1.72], ["S", -0.13, -2.11, -1.72], ["S", -2.07, 1.16, -1.78], ["Cd", 2.32, -1.31, -1.44], ["Cd", -0.22, 2.86, -1.27], ["Cd", -2.56, -1.32, -1.27], ["Cd", 2.02, 1.38, 2.34], ["Cd", -0.16, -2.45, 2.34], ["Cd", -2.36, 1.34, 2.37], ["Cd", 3.9, 2.47, -0.99], ["Cd", -0.13, -4.64, -1.03], ["Cd", -0.09, -2.26, -4.35], ["Cd", 1.86, 1.28, -4.36]], "+2": [["S", -1.9, -1.13, 1.53], ["S", -1.9, 1.11, -1.56], ["S", 1.9, 1.14, -1.56], ["S", 1.96, -1.09, 1.54], ["S", 0.01, 2.26, 1.51], ["S", 0.03, -2.23, -1.6], ["Cd", -2.38, -1.44, -1.03], ["Cd", 2.44, -1.38, -1.01], ["Cd", -0.02, 2.84, -1.03], ["Cd", -2.13, 1.25, 2.54], ["Cd", 0.04, -2.48, 2.58], ["Cd", 2.17, 1.28, 2.55], ["Cd", -4.06, 2.32, -0.79], ["Cd", -2.02, 1.15, -4.16], ["Cd", 0.04, -4.7, -0.8], ["Cd", 4.06, 2.37, -0.82]], "+1": [["S", -0.02, 2.21, 1.61], ["S", -1.96, 1.09, -1.57], ["S", 1.94, 1.14, -1.57], ["S", 0.0, -2.25, -1.57], ["S", 1.94, -1.11, 1.6], ["S", -1.94, -1.14, 1.61], ["Cd", -0.03, 2.76, -0.97], ["Cd", 2.4, -1.37, -0.97], ["Cd", -2.4, -1.42, -0.95], ["Cd", 2.15, 1.25, 2.61], ["Cd", -2.17, 1.22, 2.62], ["Cd", 0.01, -2.49, 2.61], ["Cd", 4.04, 2.38, -0.76], ["Cd", -2.05, 1.14, -4.13], ["Cd", 2.02, 1.22, -4.13], ["Cd", -4.09, 2.29, -0.77]]}}}, "notes": {"on all the methods": ["Charges from +4 to 0 were calculated, in a supercell of 48 atoms whose images lie 10.7 Å apart. There, at one mean-value k-point, away from Γ, VASP relaxed 72 defect structures with PBEsol, and then, with r²SCAN+rVV10, the best at each charge that the defect held. A relaxation stops, often at its first step in the second functional, once it is predicted to gain under 4 meV more in the first or 8 meV in the second (16 after its first step), and that gain is counted. One that runs out of steps may have up to 50 meV left. The size correction (after Kumagai and Oba) uses a static permittivity of 8.5 to 9.1 by axis. Of the structures in PBEsol, 40 began from random places, at charges of +4, +3, +2 and +1. Where PBEsol left other forms near the best there, the lowest few were relaxed in r²SCAN+rVV10 too. Last, eight in PBEsol began from the best structure of a nearby charge. That stage found no clearly lower state that is counted. After all that, one more structure was supplied, since other runs of ours suggested a lower state or a further stable charge. At +4 there was one that we had reached by relaxations, at this charge or others, from a starting structure with the guest in a host atom's place and that atom beside it. That one was relaxed in r²SCAN+rVV10 in the first supercell. That lowered r²SCAN+rVV10's own state by 0.61 eV at +4. Each form that we had reached so was also tried in PBEsol at any nearby charge where it seemed promising, and only the best were supplied.", "With r²SCAN+rVV10, VASP also ran the states that are stable or nearly so in a larger supercell, of 96 atoms whose images lie 13.5 Å apart, but at a charge of +1, a carrier that was held in the first cell didn't stay localised there by our test, which can be too strict. So they all keep the first cell's energies, of which that state's is less sure than usual.", "But for what was supplied, only its likeliest places and some random ones were calculated, so a lower one may have been missed.", "A guest that takes a host atom's site, and leaves that atom between the others, can count as this defect too, but the search often misses such forms. The values aren't compared with those of the two as separate defects, which may cost less.", "At a charge of +4 it has in effect taken one Cd's site in the first supercell, so the atom without a site is the host's.", "Only the nearest neighbours are listed, so longer bonds may be left out.", "Every value leaves out spin–orbit coupling, which in r²SCAN+rVV10 hardly changes the host's gap.", "The host was relaxed with its symmetry kept. On a coarser k-mesh that both codes took, VASP's gap with the supercell's PAW files differs from our DFT code's in HSE06 by −0.007 eV (−0.3%), and in DD-RSH-CAM by +0.011 eV (+0.4%).", "DD-RSH-CAM's share of exact exchange comes from the electronic permittivity in r²SCAN, and wasn't made self-consistent. Fitted to the screening in the random-phase approximation on r²SCAN's bands, its inverse range is 1.25 Å⁻¹.", "The search can still miss a lower structure. In 91 settled defects of a random sample, twelve further random starting structures at each charge that they held lowered the least energy at some Fermi level by over 0.1 eV in 11, in r²SCAN's first supercell. The median of those falls was 0.4 eV (17% of the gap), and the largest 1.9 eV. Counting unstable charges too, 27 of 424 states fell by over 0.1 eV. This record's values include no such further random structures.", "To scale any error here, 0.1 eV is 4.5% of this crystal's gap in HSE06. The tests and other runs of ours that the methods' notes cite mostly used earlier builds of the programs."], "on r²SCAN+rVV10": ["Aligned by the mean electrostatic potential, HSE06's valence-band top lies 0.38 eV below r²SCAN+rVV10's, and its conduction-band bottom 0.26 eV above r²SCAN+rVV10's, whose gap is 1.60 eV with the supercell's settings. Unless it is said below, a deep level stays put while those edges move, so its depth changes by that edge's shift.", "The level (+1/0) isn't given: a further electron may well be held like the one before it, but this method can't show how deeply. It isn't known whether the defect can turn negative.", "At a charge of +4, it has 4 S at 2.29 to 2.33 Å, and one Cd atom has moved 3.3 Å away from it. At a charge of +3, with one unpaired electron and 92% of the atoms' spin on one Ti, it has 5 S at 2.39 to 2.73 Å. At a charge of +2, with two unpaired electrons and 95% of the atoms' spin on one Ti, it has 6 S at 2.69 to 2.75 Å and 3 Cd at 2.97 to 3.02 Å. At a charge of +1, with three unpaired electrons and 82% of the atoms' spin on one Ti, it has 6 S at 2.73 to 2.77 Å and 3 Cd at 2.93 Å.", "From its element at 0 K, whatever else that would form, it costs 1.84 eV less.", "Of that relaxation, 0.08 eV is the correction for the cell's size, mostly for the ions' polarisation beyond it. The motion and its forces are only those within the cell. By the forces that set off that motion, the phonons' mean energy is 30 meV, and so the Huang–Rhys factor is 15. That makes the band 0.28 eV wide at half its height in the cold, and 0.38 eV at 300 K. The two states' parabolas cross 0.59 eV up, which is the classical barrier to capture without light. Any error in HSE06's gap passes into these energies. Stiff modes rule the phonons' mean energy, so the Huang–Rhys factor is a lower bound. This isn't the light of a transition within Ti's own d or f shells, which wasn't calculated. In our tests of an earlier version of this method in GaN, emission peaks were 0.15 to 0.9 eV too low, or 4 to 26% of its gap.", "Where Ti has a partly filled d or f shell, its levels are less sure, since r²SCAN misplaces such a shell.", "These further numbers aren't settled. By r²SCAN+rVV10's own states, at +4, +3, +2, +1 and 0, (+1/0) lies 0.48 eV inside the conduction band.", "These numbers aren't settled, and are only for information. With the Fermi level at the valence-band top, the formation energy came out at 3.55 eV or less at a charge of 0. A bound isn't a run's energy, but that of the next charge with a weakly bound carrier added.", "With the Fermi level less than 0.51 eV above the valence-band top its energy is below zero, so it would form until it had pushed the Fermi level back.", "The size correction reaches 3.2 eV, so the energy at a charge of +4 and +3 is less sure.", "The chemical potentials rest on energies at 0 K in r²SCAN+rVV10, by our DFT code, of the elements, the host and any competing phases, each relaxed within its symmetry and searched for lower magnetic states in small cells. Those phases were picked from lists of known and predicted crystals by earlier calculations and learned potentials' estimates, so one may have been missed. Unmeasured cells that seem to be only the host with a little of the guest weren't counted."], "on HSE06": ["Our DFT code then relaxed the perfect cell and eight of the defect's structures in HSE06, on the same lattice but without dispersion forces. The perfect cell's atoms hardly moved. The valence-band top and the gap of 2.23 eV are HSE06's by our DFT code for the crystal's own cell, whose atoms were relaxed likewise, but on a k-mesh and with its symmetry kept. That hardly changed the gap.", "At each structure's end our DFT code searched for a lower electronic state, with the net spin free. The atoms were held in that search, so it can miss a state that is lower only once they have moved. For the states that count it found none more than 0.03 eV lower.", "Last, this hybrid relaxed the defect straight from each supplied structure. At +4 that gave the state that counts, whose gain on relaxing is from there.", "It isn't known whether the defect can turn negative.", "Counting from the valence-band top, the study from r²SCAN+rVV10's energies, in the same gap, has (+4/+3) at 0.49 eV; (+3/+2) at 0.75 eV; (+2/+1) at 2.14 eV; (+1/0) not settled.", "At a charge of +4, it has 4 S at 2.27 to 2.31 Å, and one Cd atom has moved 3.3 Å away from it. At a charge of +3, with one unpaired electron and 88% of the atoms' spin on one Ti, it has 5 S at 2.38 to 2.72 Å. At a charge of +2, with two unpaired electrons and 85% of the atoms' spin on one Ti, it has 6 S at 2.69 to 2.76 Å and 3 Cd at 2.96 to 3.00 Å.", "The defect's own relaxation in HSE06 gained 0.01 eV at +4, 0.01 eV at +3, 0.01 eV at +2, 0.04 eV at +1 and 0.02 eV at 0.", "Of that relaxation, 0.07 eV is the correction for the cell's size, mostly for the ions' polarisation beyond it. The motion and its forces are only those within the cell. By the forces that set off that motion, the phonons' mean energy is 33 meV, and so the Huang–Rhys factor is 15. That makes the band 0.30 eV wide at half its height in the cold, and 0.40 eV at 300 K. The two states' parabolas cross 0.57 eV up, which is the classical barrier to capture without light. Any error in HSE06's gap passes into these energies. Stiff modes rule the phonons' mean energy, so the Huang–Rhys factor is a lower bound. This isn't the light of a transition within Ti's own d or f shells, which wasn't calculated. This hybrid's light, as it's calculated here, wasn't checked against measurement.", "Where Ti has a partly filled d or f shell, its levels are less sure, since its starting structures and spins come mostly from semilocal functionals, and a hybrid too can misplace such a shell. That near the valence-band top, and at so high a charge, (+4/+3) may not lie in the gap at all, given the error of the correction for the cell's size.", "These further numbers aren't settled. By HSE06's own states, at +4, +3, +2, +1 and 0, (+2/+1) lies 0.21 eV inside the conduction band, and (+1/0) lies 0.46 eV inside the conduction band. The energy of so spread an electron depends on the cell. At its one k-point, the perfect crystal's lowest empty level lies 0.93 eV above the conduction-band bottom, and the electron gains up to 0.11 eV by exchange with itself."], "on DD-RSH-CAM": ["Our DFT code then relaxed the perfect cell and eight of the defect's structures in DD-RSH-CAM, on the same lattice but without dispersion forces. The perfect cell's atoms hardly moved. The valence-band top and the gap of 2.81 eV are DD-RSH-CAM's by our DFT code for the crystal's own cell, whose atoms were relaxed likewise, but on a k-mesh and with its symmetry kept. That hardly changed the gap. DD-RSH-CAM's share of exact exchange falls from 100% at short range to 18% at long range, which is the inverse of the crystal's electronic permittivity, and is half way between at 0.4 Å.", "At each structure's end our DFT code searched for a lower electronic state, with the net spin free. The atoms were held in that search, so it can miss a state that is lower only once they have moved. For the states that count it found none more than 0.03 eV lower.", "Last, this hybrid relaxed the defect straight from each supplied structure. At +4 that gave the state that counts, whose gain on relaxing is from there.", "As the Fermi level rises through the gap, the defect's charge seems to go from +4 to +3, then +2, then +1, then 0. (+4/+3) lies 0.12 eV above the valence-band top and 2.69 eV below the conduction-band bottom. (+3/+2) lies 0.93 eV above the valence-band top and 1.88 eV below the conduction-band bottom. (+2/+1) isn't settled: at a charge of +1, a further electron may well be held like the one before it, but this method can't show by how much. (+1/0) isn't settled: at a charge of +1, a further electron may well be held like the one before it, but this method can't show by how much. It isn't known whether the defect can turn negative.", "Counting from the valence-band top, the study from r²SCAN+rVV10's energies, in HSE06's gap of 2.2 eV, has (+4/+3) at 0.49 eV; (+3/+2) at 0.75 eV; (+2/+1) at 2.14 eV; (+1/0) not settled.", "At a charge of +4, it has 4 S at 2.27 to 2.30 Å, and one Cd atom has moved 3.4 Å away from it. At a charge of +3, with one unpaired electron and 90% of the atoms' spin on one Ti, it has 6 S at 2.48 to 2.69 Å. At a charge of +2, with two unpaired electrons and 87% of the atoms' spin on one Ti, it has 6 S at 2.69 to 2.76 Å and 3 Cd at 2.99 Å.", "In DD-RSH-CAM some of the charge is in a band at a charge of +1, so that state is left out.", "The defect's own relaxation in DD-RSH-CAM gained 0.03 eV at +4, 0.05 eV at +3, 0.01 eV at +2 and 0.05 eV at 0.", "At a charge of +3 the defect can capture an electron from the conduction-band bottom, which frees 1.88 eV. The atoms then move, by 3.4 amu^½ Å in mass-weighted distance, and give 0.47 eV to phonons, so the emission peaks at 1.41 eV. Of that relaxation, 0.07 eV is the correction for the cell's size, mostly for the ions' polarisation beyond it. The motion and its forces are only those within the cell. By the forces that set off that motion, the phonons' mean energy is 32 meV, and so the Huang–Rhys factor is 15. That makes the band 0.29 eV wide at half its height in the cold, and 0.39 eV at 300 K. The two states' parabolas cross 1.0 eV up, which is the classical barrier to capture without light. Any error in DD-RSH-CAM's gap passes into these energies. Stiff modes rule the phonons' mean energy, so the Huang–Rhys factor is a lower bound. This isn't the light of a transition within Ti's own d or f shells, which wasn't calculated. This hybrid's light, as it's calculated here, wasn't checked against measurement.", "Where Ti has a partly filled d or f shell, its levels are less sure, since its starting structures and spins come mostly from semilocal functionals, and a hybrid too can misplace such a shell. That near the valence-band top, and at so high a charge, (+4/+3) may not lie in the gap at all, given the error of the correction for the cell's size.", "These further numbers aren't settled. A state at a charge of +1 isn't counted, since some of the charge is in a band. If it is counted, then by DD-RSH-CAM's own states, at +4, +3, +2, +1 and 0, (+2/+1) lies 0.04 eV inside the conduction band, and (+1/0) lies 0.46 eV inside the conduction band. The energy of so spread an electron depends on the cell. At its one k-point, the perfect crystal's lowest empty level lies 0.98 eV above the conduction-band bottom, and the electron gains up to 0.31 eV by exchange with itself."]}, "run_times": ["HSE06 single point, with a search for lower states, in our DFT code, 2 runs (48 to 49 atoms): 574 to 1,286 s each on 8 vCPUs (Intel Xeon).", "HSE06 relaxation, with a search for lower states, in our DFT code, 8 runs (48 to 49 atoms): 376 to 2,557 s each on 8 vCPUs (AMD EPYC, Intel Xeon).", "HSE06 band edges of the host in our DFT code (4 atoms): 19 s on 16 vCPUs (Intel Xeon).", "HSE06 relaxation of the host's own cell in our DFT code (4 atoms): 7 s on 8 vCPUs (AMD EPYC).", "DD-RSH-CAM single point, with a search for lower states, in our DFT code, 2 runs (48 to 49 atoms): 212 to 1,719 s each on 8 vCPUs (AMD EPYC).", "DD-RSH-CAM relaxation, with a search for lower states, in our DFT code, 8 runs (48 to 49 atoms): 279 to 2,395 s each on 8 vCPUs (AMD EPYC, Intel Xeon).", "DD-RSH-CAM band edges of the host in our DFT code (4 atoms): 26 s on 16 vCPUs (Intel Xeon).", "DD-RSH-CAM relaxation of the host's own cell in our DFT code (4 atoms): 24 s on 8 vCPUs (Intel Xeon).", "HSE06 relaxation, with a search for lower states, in our DFT code (49 atoms): 14 s on one H100.", "DD-RSH-CAM relaxation, with a search for lower states, in our DFT code (49 atoms): 21 s on one H100.", "HSE06 single point of a reference in our DFT code (2 atoms): 21 s on 8 vCPUs (AMD EPYC).", "r²SCAN+rVV10 single point, with a search for lower states, in our DFT code, 5 runs (48 to 49 atoms): 30 to 407 s each on 8 vCPUs (AMD EPYC, AMD EPYC 9755, Intel Xeon).", "r²SCAN+rVV10 single point of a reference in our DFT code (2 atoms): 9 s on 8 vCPUs (AMD EPYC).", "G₀W₀ of the host in our DFT code (4 atoms): 8 s on 16 vCPUs (AMD EPYC).", "G₀W₀ of a doped supercell in our DFT code (49 atoms): 232 s on 16 vCPUs (AMD EPYC 9755)."]}